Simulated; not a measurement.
{"formula": "RbTaS3", "space_group": "P2_1/m", "property": "band gap", "method": {"name": "HSE06, without phonons or spin–orbit coupling, but for the values that name the coupling", "program": "dft", "known_error": "In our tests on 150 semiconductors to which it gave 1 to 4 eV, HSE06 missed the measured gap by 0.3 eV on average, and was up to about 1 eV too narrow in ionic ones."}, "notes": ["HSE06's band edges were sought on its k-mesh, at points where the ground state's bands lie at or near their edges, and where its own levels pointed to a narrower gap. So a place that symmetry doesn't fix is usually taken from those bands, and is only rough.", "The change that spin–orbit coupling makes to the gap is from HSE06 made self-consistent with it.", "Coordinates of k are in the reciprocal axes of the conventional cell."], "caution": "The crystal's structure or ground state is in some doubt; see the notes after the results.", "structure": {"cell": {"a": 6.543, "b": 6.551, "c": 6.307, "beta": 97.37}, "sites": [["Rb", "2e", 0.132, 0.25, 0.3318], ["Ta", "2e", 0.5827, 0.25, 0.947], ["S", "2e", 0.8796, 0.25, 0.8149], ["S", "4f", 0.3787, 0.508, 0.7556]], "relaxed_in": "r²SCAN+rVV10", "starting_structure": "a calculated one from the Alexandria database"}, "values": {"band_gap_eV": 1.51, "gap_type": "indirect", "valence_top_at": "near k = (0.33, 0, −0.4)", "conduction_bottom_at": "zone-boundary point k = (0, 0, 0.5)", "least_direct_gap_eV": 1.58, "least_direct_gap_at": "near k = (0.3, 0, −0.5)", "band_gap_with_spin_orbit_eV": 1.52, "least_direct_gap_with_spin_orbit_eV": 1.59}, "ground_state": {"method": "r²SCAN+rVV10", "program": "dft", "energy_above_hull_meV_per_atom": 5, "band_gap_eV": 0.99, "band_gap_with_spin_orbit_eV": 1.0, "magnetic_order": "none"}, "notes_on_the_results": {"notes": ["The remaining notes are on the crystal's structure and ground state.", "The crystal's relaxation moved far from the starting structure.", "The crystal lies 5 meV per atom above another structure of this formula, one built by analogy with a form of CsTaS₃, in space group Pnma."]}, "run_times": {"this_property": ["HSE06 single point with band energies, 2 runs (10 atoms): 9 s (16 k-points, bands at 3 k-points) and 17 s (60 k-points, bands at 4 k-points) on 16 vCPUs (AMD EPYC).", "HSE06+SOC single point with band energies (10 atoms, 16 k-points, bands at 3 k-points): 43 s on 16 vCPUs (AMD EPYC).", "Together these used 18 vCPU-minutes."]}}